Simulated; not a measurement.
{"formula": "BaCaMgAsP", "space_group": "Cmc2_1", "property": "point defect", "of": {"defect": "C on As's site"}, "method": {"name": "r²SCAN+rVV10 supercell at one k-point, searched from several starting structures in PBEsol, corrected for its size, and set against HSE06's band edges", "program": "VASP 6.6.1, with our DFT code for the band edges and the permittivity, and pydefect 0.10.1 for the correction", "known_error": "Twenty-four acceptors' levels were 0.26 eV from measured ones on average, and mostly too deep; formation energies were 0.5 eV off for Schottky and Frenkel pairs, nearly all in halides, and a like calculation of neutral oxygen vacancies was 0.8 eV off."}, "notes": ["Charges from +1 to −1 were calculated, in a supercell of 50 atoms whose images lie 11.3 Å apart. There, at one mean-value k-point, away from Γ, VASP relaxed nine defect structures with PBEsol, and then, with r²SCAN+rVV10, the best at each charge that the defect held. A relaxation stops, often at its first step in the second functional, once it is predicted to gain under 4 meV more in the first or 8 meV in the second, and that gain is counted. One that runs out of steps may have up to 50 meV left. The size correction (after Kumagai and Oba) uses a static permittivity of 14.7 to 17.4 by axis."], "caution": "The crystal's structure or ground state is in some doubt; see the notes after the results.", "values": {"host_band_gap_eV": 1.31, "stable_charges": [1, 0, -1], "transition_levels": [{"charges": "+1/0", "above_valence_band_eV": 0.09, "below_conduction_band_eV": 1.22}, {"charges": "0/-1", "above_valence_band_eV": 0.82, "below_conduction_band_eV": 0.5}], "formation_energy_with_fermi_level_at_valence_band_top_eV": {"+1": 2.32, "0": 2.41, "-1": 3.23}, "formation_energy_with_fermi_level_in_mid_gap_eV": 2.41, "growth_for_these_energies": {"favours_the_defect": "most", "chemical_potentials_from_elements_at_0_K_eV": {"C": -0.15, "As": -2.84}, "in_equilibrium_with": ["solid BaCaMgAs₂ from OQMD", "solid Ba₂₀As₁₃ from the Materials Project", "solid Ba₂Mg₁₇ from the Materials Project", "solid Ca₂C₃ from our own calculations", "solid BaCa₂As₂ (structure by analogy)"]}, "unpaired_electrons": {"+1": 2, "0": 1, "-1": 0}, "capture_of_a_carrier": {"charge_before": -1, "captures": "hole", "zero_phonon_line_eV": 0.82, "relaxation_energy_eV": 0.34, "mean_phonon_energy_meV": 28, "huang_rhys_factor": 12.0, "classical_barrier_to_nonradiative_capture_eV": 0.17, "emission_peak_if_radiative_eV": 0.48, "emission_width_at_300_K_eV": 0.32}}, "structure": {"cell": {"a": 4.394, "b": 17.381, "c": 7.118}, "sites": [["Ba", "4a", 0, 0.2018, 0], ["Ca", "4a", 0, 0.0287, 0.309], ["Mg", "4a", 0, 0.4066, 0.1412], ["As", "4a", 0, 0.4443, 0.5171], ["P", "4a", 0, 0.1613, 0.5511]], "relaxed_in": "r²SCAN+rVV10", "starting_structure": "a calculated one from the Open Quantum Materials Database"}, "ground_state": {"method": "r²SCAN+rVV10", "program": "our DFT code", "energy_above_hull_meV_per_atom": 4, "magnetic_order": "none"}, "notes_on_the_results": {"notes": ["Aligned by the mean electrostatic potential, HSE06's valence-band top lies 0.21 eV below r²SCAN+rVV10's, and its conduction-band bottom 0.11 eV above r²SCAN+rVV10's, whose gap is 1.00 eV with the supercell's settings. Unless it is said below, a deep level stays put while those edges move, so its depth changes by that edge's shift.", "At a charge of −1, it has 2 Mg at 2.28 to 2.32 Å, 4 Ca at 2.65 to 2.95 Å and 2 Ba at 3.50 to 3.56 Å, where As had 2 Mg at 2.75 Å, 4 Ca at 3.03 to 3.06 Å and 2 Ba at 3.36 Å, and lies 0.3 Å off the site. At a charge of 0, with one unpaired electron and 74% of the atoms' spin on one C, it has 2 Mg at 2.27 to 2.33 Å and 4 Ca at 2.66 to 3.14 Å, where As had 2 Mg at 2.75 Å, 4 Ca at 3.03 to 3.06 Å and 2 Ba at 3.36 Å (of which 2 Ba are now 3.63 to 3.65 Å away), and lies 0.4 Å off the site. At a charge of +1, with two unpaired electrons and 70% of the atoms' spin on one C, it has 2 Mg at 2.33 to 2.38 Å and 3 Ca at 2.68 to 3.24 Å, where As had 2 Mg at 2.75 Å, 4 Ca at 3.03 to 3.06 Å and 2 Ba at 3.36 Å (of which 2 Ba are now 3.68 to 3.72 Å away and 1 Ca is now 3.27 Å away), and lies 0.5 Å off the site.", "These energies put the crystal 4 meV per atom above its competing phases of other formulas, which is within the functional's error, so it is taken as level with them, which narrows the chemical potentials' range or fixes them.", "At a charge of −1 the defect can capture a hole from the valence-band top, which frees 0.82 eV. The atoms then move, by 2.3 amu^½ Å in mass-weighted distance, and give 0.34 eV to phonons, so the emission peaks at 0.48 eV. Of that relaxation, 0.12 eV is the correction for the cell's size, mostly for the ions' polarisation beyond it. The motion and its forces are only those within the cell. By the forces that set off that motion, the phonons' mean energy is 28 meV, and so the Huang–Rhys factor is 12. That makes the band 0.23 eV wide at half its height in the cold, and 0.32 eV at 300 K. The two states' parabolas cross 0.17 eV up, which is the classical barrier to capture without light. Any error in HSE06's gap passes into these energies. Stiff modes rule the phonons' mean energy, so the Huang–Rhys factor is a lower bound. In our tests in GaN, this method's emission peaks were 0.15 to 0.9 eV too low.", "The level (+1/0) lies inside r²SCAN's own valence band, and would leave the gap if it moved with that edge to HSE06's. The level (+1/0) lies so near the valence-band top that the charge +1 may not be stable. Each charge's spin was chosen at a k-point that splits degenerate levels, and in PBEsol unless another came close there, so a higher one may be the true one. Only the nearest neighbours are listed, so longer bonds may be left out.", "The remaining notes are on the crystal's structure and ground state.", "At its size, the gap in r²SCAN+rVV10 is typically 20 to 40% too narrow, by our tests, and can be under half the real one."]}, "run_times": {"this_property": ["Our DFT code, r²SCAN single point, 2 runs (10 atoms): 15 s (40 k-points) and 27 s (162 k-points) on 4 vCPUs (AMD EPYC).", "Our DFT code, r²SCAN single point with band energies, 2 runs (10 atoms, 40 k-points): 12 s (bands at 8 k-points) and 29 s (bands at 63 k-points) on 4 vCPUs (AMD EPYC).", "Our DFT code, HSE06 single point with band energies (10 atoms, 48 k-points, bands at 2 k-points): 2.2 min on 16 vCPUs (Intel Xeon).", "Our DFT code, r²SCAN single point with band energies (10 atoms, 80 k-points, bands at 4 k-points): 15 s on 4 vCPUs (Intel Xeon).", "Our DFT code, r²SCAN DFPT Γ-point phonons, permittivity and Born charges with their ground state (10 atoms, 120 k-points, further k-points of its own for the field's response): 2.9 min on 16 vCPUs (Intel Xeon).", "pydefect, finite-size charge corrections, 10 runs: 2 to 3 s each on 4 vCPUs, summing to 23 s.", "Its runs, timed or not, include those on the perfect crystal, and any on an element, but not those behind its hull of competing phases."]}}